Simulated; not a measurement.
{"formula": "BaY2ZnO5", "space_group": "Pnma", "property": "relaxed structure and ground state", "method": {"name": "PBE", "program": "dft", "in_general": "The crystal is relaxed with density functional theory in a plane-wave PAW code, using PBE, a GGA functional, with spin. DFT starts from a learned potential's guess (PET-MAD or PET-OMat) where that lies near the starting structure, and from the starting structure too where the guess goes far. A few collinear magnetic orders are tried wherever a moment survives, and the relaxation keeps the starting symmetry unless such an order lowers it. All this is at 0 K, for perfectly ordered crystals, without zero-point energy, spin–orbit coupling, a Hubbard U or long-range dispersion forces."}, "structure": {"cell": {"a": 12.407, "b": 5.745, "c": 7.139}, "sites": [["Ba", "4c", 0.1012, 0.25, 0.0773], ["Y", "4c", 0.2081, 0.25, 0.6182], ["Y", "4c", 0.4256, 0.25, 0.8991], ["Zn", "4c", 0.3504, 0.25, 0.3082], ["O", "4c", 0.4003, 0.25, 0.5739], ["O", "8d", 0.0661, 0.5018, 0.6633], ["O", "8d", 0.2245, 0.4992, 0.3572]], "relaxed_in": "PBE", "starting_structure": "a measured one from the Crystallography Open Database", "before_relaxation": {"space_group": "Pnma", "cell": {"a": 12.324, "b": 5.706, "c": 7.068}, "sites": [["Ba", "4c", 0.0996, 0.25, 0.0767], ["Y", "4c", 0.2063, 0.25, 0.622], ["Y", "4c", 0.4266, 0.25, 0.8956], ["Zn", "4c", 0.3495, 0.25, 0.3058], ["O", "4c", 0.394, 0.25, 0.575], ["O", "8d", 0.063, 0.513, 0.667], ["O", "8d", 0.243, 0.52, 0.355]]}}, "values": {"volume_Å3_per_atom": 14.14, "density_g_per_cm3": 6.01, "formation_energy_eV_per_atom": -2.866, "band_gap_eV": 3.16, "least_direct_gap_eV": 3.16, "magnetic_order": "none"}, "measured": ["Measured at an unlisted temperature: a = 12.324 Å, b = 5.706 Å and c = 7.068 Å (Michel and Raveau, Journal of Solid State Chemistry, 1983; COD 1001250). The relaxed volume is 2.4% larger. In the measured cell, the relaxed fractional coordinates put every atom within 0.26 Å of its measured place."], "notes_on_the_results": {"notes": ["Relaxed BaY₂ZnO₅: space group Pnma, 36 atoms in the primitive cell, 14.14 Å³ per atom, 6.01 g/cm³", "Neighbours: Ba has 11 O at 2.72 to 3.32 Å and 1 Zn at 3.22 Å. Y1 and Y2 have 7 O at 2.30 to 2.41 Å and 1 Zn at 2.83 to 3.07 Å. Zn has 5 O (1 at 2.00, 2 at 2.04 and 2 at 2.15 Å) and 2 Y at 2.83 and 3.07 Å [ZnO₅ square pyramid]. O1 has 1 Zn at 2.00 Å, 2 Y at 2.34 and 2.41 Å and 3 Ba (1 at 2.72 and 2 at 2.87 Å). O2 and O3 have 1 Zn at 2.04 to 2.15 Å, 3 Y at 2.30 to 2.39 Å and 2 Ba at 2.89 to 3.32 Å. The shortest Y–Y distance is 3.36 Å, Ba–Y 3.54 Å and Ba–Ba 3.97 Å.", "DFT ends in this structure both from the starting structure and from a learned potential's guess.", "Formation energy: −2.866 eV per atom, from bcc Ba (space group Im-3m), hcp Y (space group P6_3/mmc), hcp Zn (space group P6_3/mmc) and O₂ molecules.", "Magnetism: no moments survive from a start with parallel spins.", "Band gap (PBE): 3.16 eV, direct, at Γ."]}, "run_times": {"this_calculation": ["The learned potential PET-MAD, first guess at the structure, which DFT may not use (36 atoms): 11 s on 4 vCPUs (Intel Xeon).", "PBE single point, 3 runs (36 atoms): from 27 s to 28 s (both of those: 24 k-points, spin-polarised) on 4 vCPUs (AMD EPYC), summing to 82 s.", "PBE relaxation, 2 runs (36 atoms, 6 steps): 10 s (18 k-points) and 14 s (24 k-points) on 16 vCPUs.", "PBE single point with band energies (36 atoms, 16 k-points, bands at 58 k-points): 14 s on 16 vCPUs (AMD EPYC).", "PBE single point with band energies, 3 runs (36 atoms, 16 k-points): from 14 s (bands at 6 k-points) to 20 s (bands at 15 k-points) on 4 vCPUs (AMD EPYC), summing to 49 s.", "Together these used 20 vCPU-minutes."]}}